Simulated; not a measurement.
{"material": "amorphous Ta₀.₆Si₀.₄O₁.₆₇N₀.₄₂ on GaN", "family": "amorphous insulators on GaN and silicon carbide", "design": {"channel": "GaN", "host": "Ta", "guest": "Si", "share": 0.4, "nitrogen": 0.2}, "what": "one periodic stack of amorphous Ta₀.₆Si₀.₄O₁.₆₇N₀.₄₂ and GaN(0001), with two interfaces", "formula": "Ga120Ta21H18N137O64Si14", "method": "Quenched from the melt with the learned potential PET-MAD, and partly relaxed in r²SCAN with the channel's inner planes held. The barriers use this stack's line-up, HSE06 edges for the channel, and dielectric-dependent PBE0 edges for the vibrating glass. The channel is two mirrored halves, whose backs are capped with hydrogen and face each other across a gap.", "check_against_measurements": {"summary": "Barriers for holes were compared with 18 photoemission values from three groups, mostly of simple oxides on GaN. A change of insulator within one group's values was 0.63 eV off, against 1.03 eV for predicting no change, but among the metal oxides alone it was hardly better than predicting no change. Barriers for electrons failed the same check (1.6 eV off, no better than no change), and oxynitrides, the interface's own dipole and the other properties are unchecked.", "properties": {"barrier for holes": {"bar": "missed, with an error in a change of 0.63 eV, where 0.5 was allowed and predicting no change gives 1.03", "least_change_taken_as_resolved": "0.65 eV"}}, "failed": {"barrier for electrons": "an error in a change of 1.63 eV, against a bar of 0.50 and 1.60 for predicting no change"}}, "caveats": ["The hybrid's gaps of these glasses can miss those of real films by about 2 eV either way. Silica's is 9.9 eV against a measured 8.9 (Afanas'ev and Stesmans, 2000), and MgO's barriers on GaN are 2.3 eV for holes and 0.1 for electrons, against a measured 1.2 and 2.8 (Supardan and colleagues, 2019)."], "caution": "Some of these results are doubtful; see the notes after them.", "against_photoemission": "This very pair wasn't compared. In the check's Ta₂O₅ on GaN, the insulator's conduction edge over the channel's valence edge is 0.78 eV above one group's measured value, and the barrier for holes is 0.44 eV above one group's measured value. Nitrogen moves the valence edge, and this design may miss by another amount.", "quench_ps": 13.8, "barriers_ev": {"electrons": 1.636, "holes": 0.127}, "r2scan_gap_at_one_k_point_ev": 1.665, "largest_force_left_ev_angstrom": 0.073, "structure_from_learned_potential": {"lattice_angstrom": [[9.567, 5.524, 0.0], [-9.567, 5.524, 0.0], [0.0, 0.0, 45.796]], "sites_fractional": [["Ga", 0.9971, 0.5025, 0.6062], ["Ga", 0.166, 0.8342, 0.6158], ["Ga", 0.9965, 0.9968, 0.6118], ["Ga", 0.1636, 0.331, 0.6127], ["Ga", 0.3397, 0.6701, 0.6128], ["Ga", 0.3287, 0.1677, 0.6102], ["Ga", 0.4952, 0.5051, 0.6149], ["Ga", 0.6639, 0.8412, 0.615], ["Ga", 0.4973, 0.0025, 0.6122], ["Ga", 0.6599, 0.3348, 0.612], ["Ga", 0.8378, 0.6658, 0.613], ["Ga", 0.8334, 0.1709, 0.6111], ["N", 0.1689, 0.6682, 0.6], ["N", 0.3302, 0.9993, 0.5991], ["N", 0.1601, 0.1641, 0.5978], ["N", 0.3289, 0.4985, 0.5985], ["N", 0.5019, 0.8399, 0.5979], ["N", 0.4981, 0.3396, 0.5981], ["N", 0.6684, 0.6723, 0.602], ["N", 0.8316, 0.0027, 0.5984], ["N", 0.6636, 0.1706, 0.5986], ["N", 0.8272, 0.4951, 0.5969], ["N", 0.0024, 0.831, 0.5983], ["N", 0.9993, 0.3365, 0.5978], ["Ga", 0.1691, 0.6689, 0.556], ["Ga", 0.3327, 0.9993, 0.5563], ["Ga", 0.1654, 0.1661, 0.5556], ["Ga", 0.3329, 0.4994, 0.5562], ["Ga", 0.5013, 0.8347, 0.5558], ["Ga", 0.5, 0.3349, 0.5559], ["Ga", 0.6666, 0.6676, 0.5574], ["Ga", 0.8328, 0.9996, 0.556], ["Ga", 0.6659, 0.1673, 0.5559], ["Ga", 0.8311, 0.4991, 0.5546], ["Ga", 0.0011, 0.8331, 0.5561], ["Ga", 0.0002, 0.3326, 0.5551], ["N", 0.0, 0.5, 0.542], ["N", 0.1667, 0.8333, 0.542], ["N", 0.0, 0.0, 0.542], ["N", 0.1667, 0.3333, 0.542], ["N", 0.3333, 0.6667, 0.542], ["N", 0.3333, 0.1667, 0.542], ["N", 0.5, 0.5, 0.542], ["N", 0.6667, 0.8333, 0.542], ["N", 0.5, 0.0, 0.542], ["N", 0.6667, 0.3333, 0.542], ["N", 0.8333, 0.6667, 0.542], ["N", 0.8333, 0.1667, 0.542], ["Ga", 0.0, 0.5, 0.4992], ["Ga", 0.1667, 0.8333, 0.4992], ["Ga", 0.0, 0.0, 0.4992], ["Ga", 0.1667, 0.3333, 0.4992], ["Ga", 0.3333, 0.6667, 0.4992], ["Ga", 0.3333, 0.1667, 0.4992], ["Ga", 0.5, 0.5, 0.4992], ["Ga", 0.6667, 0.8333, 0.4992], ["Ga", 0.5, 0.0, 0.4992], ["Ga", 0.6667, 0.3333, 0.4992], ["Ga", 0.8333, 0.6667, 0.4992], ["Ga", 0.8333, 0.1667, 0.4992], ["N", 0.1667, 0.6667, 0.4853], ["N", 0.3333, 1.0, 0.4853], ["N", 0.1667, 0.1667, 0.4853], ["N", 0.3333, 0.5, 0.4853], ["N", 0.5, 0.8333, 0.4853], ["N", 0.5, 0.3333, 0.4853], ["N", 0.6667, 0.6667, 0.4853], ["N", 0.8333, 1.0, 0.4853], ["N", 0.6667, 0.1667, 0.4853], ["N", 0.8333, 0.5, 0.4853], ["N", 0.0, 0.8333, 0.4853], ["N", 1.0, 0.3333, 0.4853], ["Ga", 0.1667, 0.6667, 0.4425], ["Ga", 0.3333, 1.0, 0.4425], ["Ga", 0.1667, 0.1667, 0.4425], ["Ga", 0.3333, 0.5, 0.4425], ["Ga", 0.5, 0.8333, 0.4425], ["Ga", 0.5, 0.3333, 0.4425], ["Ga", 0.6667, 0.6667, 0.4425], ["Ga", 0.8333, 1.0, 0.4425], ["Ga", 0.6667, 0.1667, 0.4425], ["Ga", 0.8333, 0.5, 0.4425], ["Ga", 0.0, 0.8333, 0.4425], ["Ga", 1.0, 0.3333, 0.4425], ["N", 0.0, 0.5, 0.4286], ["N", 0.1667, 0.8333, 0.4286], ["N", 0.0, 0.0, 0.4286], ["N", 0.1667, 0.3333, 0.4286], ["N", 0.3333, 0.6667, 0.4286], ["N", 0.3333, 0.1667, 0.4286], ["N", 0.5, 0.5, 0.4286], ["N", 0.6667, 0.8333, 0.4286], ["N", 0.5, 0.0, 0.4286], ["N", 0.6667, 0.3333, 0.4286], ["N", 0.8333, 0.6667, 0.4286], ["N", 0.8333, 0.1667, 0.4286], ["Ga", 0.0, 0.5, 0.3858], ["Ga", 0.1667, 0.8333, 0.3858], ["Ga", 0.0, 0.0, 0.3858], ["Ga", 0.1667, 0.3333, 0.3858], ["Ga", 0.3333, 0.6667, 0.3858], ["Ga", 0.3333, 0.1667, 0.3858], ["Ga", 0.5, 0.5, 0.3858], ["Ga", 0.6667, 0.8333, 0.3858], ["Ga", 0.5, 0.0, 0.3858], ["Ga", 0.6667, 0.3333, 0.3858], ["Ga", 0.8333, 0.6667, 0.3858], ["Ga", 0.8333, 0.1667, 0.3858], ["N", 0.1667, 0.6667, 0.3718], ["N", 0.3333, 1.0, 0.3718], ["N", 0.1667, 0.1667, 0.3718], ["N", 0.3333, 0.5, 0.3718], ["N", 0.5, 0.8333, 0.3718], ["N", 0.5, 0.3333, 0.3718], ["N", 0.6667, 0.6667, 0.3718], ["N", 0.8333, 1.0, 0.3718], ["N", 0.6667, 0.1667, 0.3718], ["N", 0.8333, 0.5, 0.3718], ["N", 0.0, 0.8333, 0.3718], ["N", 1.0, 0.3333, 0.3718], ["H", 0.3333, 1.0, 0.3496], ["H", 0.1667, 0.1667, 0.3496], ["H", 0.3333, 0.5, 0.3496], ["H", 0.5, 0.8333, 0.3496], ["H", 0.6667, 0.6667, 0.3496], ["H", 0.6667, 0.1667, 0.3496], ["H", 0.8333, 0.5, 0.3496], ["H", 0.0, 0.8333, 0.3496], ["H", 1.0, 0.3333, 0.3496], ["Ga", 0.9982, 0.4983, 0.9989], ["Ga", 0.1684, 0.8376, 0.0], ["Ga", 0.0017, 0.0011, 0.0005], ["Ga", 0.1686, 0.3347, 0.0035], ["Ga", 0.3374, 0.6691, 0.0074], ["Ga", 0.3406, 0.1683, 0.0039], ["Ga", 0.5077, 0.5012, 0.9987], ["Ga", 0.6711, 0.8349, 0.997], ["Ga", 0.4984, 0.9999, 0.0004], ["Ga", 0.6701, 0.3354, 0.9971], ["Ga", 0.8355, 0.6682, 0.9996], ["Ga", 0.8292, 0.1652, 0.0004], ["N", 0.1664, 0.6653, 0.013], ["N", 0.3334, 0.9981, 0.0157], ["N", 0.1691, 0.1669, 0.0156], ["N", 0.3401, 0.5028, 0.0141], ["N", 0.5058, 0.8349, 0.0139], ["N", 0.5071, 0.3369, 0.0146], ["N", 0.6693, 0.6713, 0.0136], ["N", 0.8339, 0.0007, 0.0132], ["N", 0.6629, 0.1673, 0.014], ["N", 0.8366, 0.5009, 0.0138], ["N", 0.0011, 0.8341, 0.0136], ["N", 0.999, 0.3335, 0.0136], ["Ga", 0.1645, 0.6662, 0.0571], ["Ga", 0.3334, 0.9994, 0.0575], ["Ga", 0.1666, 0.1656, 0.0576], ["Ga", 0.3354, 0.4993, 0.0576], ["Ga", 0.5035, 0.8357, 0.0572], ["Ga", 0.5025, 0.3347, 0.0568], ["Ga", 0.6672, 0.6678, 0.056], ["Ga", 0.8332, 0.9998, 0.0562], ["Ga", 0.6658, 0.1678, 0.0564], ["Ga", 0.833, 0.4997, 0.0562], ["Ga", 0.9996, 0.8331, 0.0564], ["Ga", 0.9989, 0.3333, 0.0567], ["N", 0.0, 0.5, 0.0707], ["N", 0.1667, 0.8333, 0.0707], ["N", 0.0, 0.0, 0.0707], ["N", 0.1667, 0.3333, 0.0707], ["N", 0.3333, 0.6667, 0.0707], ["N", 0.3333, 0.1667, 0.0707], ["N", 0.5, 0.5, 0.0707], ["N", 0.6667, 0.8333, 0.0707], ["N", 0.5, 0.0, 0.0707], ["N", 0.6667, 0.3333, 0.0707], ["N", 0.8333, 0.6667, 0.0707], ["N", 0.8333, 0.1667, 0.0707], ["Ga", 0.0, 0.5, 0.1134], ["Ga", 0.1667, 0.8333, 0.1134], ["Ga", 0.0, 0.0, 0.1134], ["Ga", 0.1667, 0.3333, 0.1134], ["Ga", 0.3333, 0.6667, 0.1134], ["Ga", 0.3333, 0.1667, 0.1134], ["Ga", 0.5, 0.5, 0.1134], ["Ga", 0.6667, 0.8333, 0.1134], ["Ga", 0.5, 0.0, 0.1134], ["Ga", 0.6667, 0.3333, 0.1134], ["Ga", 0.8333, 0.6667, 0.1134], ["Ga", 0.8333, 0.1667, 0.1134], ["N", 0.1667, 0.6667, 0.1274], ["N", 0.3333, 1.0, 0.1274], ["N", 0.1667, 0.1667, 0.1274], ["N", 0.3333, 0.5, 0.1274], ["N", 0.5, 0.8333, 0.1274], ["N", 0.5, 0.3333, 0.1274], ["N", 0.6667, 0.6667, 0.1274], ["N", 0.8333, 1.0, 0.1274], ["N", 0.6667, 0.1667, 0.1274], ["N", 0.8333, 0.5, 0.1274], ["N", 0.0, 0.8333, 0.1274], ["N", 1.0, 0.3333, 0.1274], ["Ga", 0.1667, 0.6667, 0.1701], ["Ga", 0.3333, 1.0, 0.1701], ["Ga", 0.1667, 0.1667, 0.1701], ["Ga", 0.3333, 0.5, 0.1701], ["Ga", 0.5, 0.8333, 0.1701], ["Ga", 0.5, 0.3333, 0.1701], ["Ga", 0.6667, 0.6667, 0.1701], ["Ga", 0.8333, 1.0, 0.1701], ["Ga", 0.6667, 0.1667, 0.1701], ["Ga", 0.8333, 0.5, 0.1701], ["Ga", 0.0, 0.8333, 0.1701], ["Ga", 1.0, 0.3333, 0.1701], ["N", 0.0, 0.5, 0.1841], ["N", 0.1667, 0.8333, 0.1841], ["N", 0.0, 0.0, 0.1841], ["N", 0.1667, 0.3333, 0.1841], ["N", 0.3333, 0.6667, 0.1841], ["N", 0.3333, 0.1667, 0.1841], ["N", 0.5, 0.5, 0.1841], ["N", 0.6667, 0.8333, 0.1841], ["N", 0.5, 0.0, 0.1841], ["N", 0.6667, 0.3333, 0.1841], ["N", 0.8333, 0.6667, 0.1841], ["N", 0.8333, 0.1667, 0.1841], ["Ga", 0.0, 0.5, 0.2268], ["Ga", 0.1667, 0.8333, 0.2268], ["Ga", 0.0, 0.0, 0.2268], ["Ga", 0.1667, 0.3333, 0.2268], ["Ga", 0.3333, 0.6667, 0.2268], ["Ga", 0.3333, 0.1667, 0.2268], ["Ga", 0.5, 0.5, 0.2268], ["Ga", 0.6667, 0.8333, 0.2268], ["Ga", 0.5, 0.0, 0.2268], ["Ga", 0.6667, 0.3333, 0.2268], ["Ga", 0.8333, 0.6667, 0.2268], ["Ga", 0.8333, 0.1667, 0.2268], ["N", 0.1667, 0.6667, 0.2408], ["N", 0.3333, 1.0, 0.2408], ["N", 0.1667, 0.1667, 0.2408], ["N", 0.3333, 0.5, 0.2408], ["N", 0.5, 0.8333, 0.2408], ["N", 0.5, 0.3333, 0.2408], ["N", 0.6667, 0.6667, 0.2408], ["N", 0.8333, 1.0, 0.2408], ["N", 0.6667, 0.1667, 0.2408], ["N", 0.8333, 0.5, 0.2408], ["N", 0.0, 0.8333, 0.2408], ["N", 1.0, 0.3333, 0.2408], ["H", 0.3333, 1.0, 0.2631], ["H", 0.1667, 0.1667, 0.2631], ["H", 0.3333, 0.5, 0.2631], ["H", 0.5, 0.8333, 0.2631], ["H", 0.6667, 0.6667, 0.2631], ["H", 0.6667, 0.1667, 0.2631], ["H", 0.8333, 0.5, 0.2631], ["H", 0.0, 0.8333, 0.2631], ["H", 1.0, 0.3333, 0.2631], ["O", 0.0537, 0.7298, 0.9049], ["O", 0.6952, 0.5406, 0.9111], ["O", 0.1844, 0.3397, 0.8055], ["Ta", 0.4598, 0.9841, 0.7713], ["Si", 0.3489, 0.6627, 0.9032], ["Ta", 0.1949, 0.1831, 0.948], ["N", 0.9338, 0.1184, 0.764], ["N", 0.4851, 0.2974, 0.7001], ["Ta", 0.5741, 0.771, 0.7903], ["O", 0.6148, 0.3414, 0.6538], ["N", 0.0467, 0.3452, 0.8535], ["N", 0.4452, 0.2165, 0.8749], ["Si", 0.4262, 0.3346, 0.856], ["Si", 0.1141, 0.2462, 0.8362], ["N", 0.0735, 0.6284, 0.8425], ["N", 0.7154, 0.7947, 0.8186], ["O", 0.7743, 0.497, 0.6987], ["Ta", 0.3007, 0.6401, 0.7232], ["O", 0.4751, 0.9835, 0.8513], ["N", 0.1987, 0.5072, 0.9067], ["O", 0.4252, 0.7484, 0.815], ["O", 0.217, 0.24, 0.9094], ["O", 0.1927, 0.8191, 0.6544], ["N", 0.4513, 0.8142, 0.7515], ["Ta", 0.8334, 0.1317, 0.7998], ["O", 0.9937, 0.2717, 0.7036], ["O", 0.9581, 0.2489, 0.9199], ["Si", 0.5843, 0.8245, 0.7285], ["Si", 0.6851, 0.5988, 0.8792], ["Si", 0.8583, 0.6443, 0.6808], ["O", 0.4293, 0.6964, 0.6478], ["O", 0.6552, 0.9729, 0.7115], ["O", 0.4886, 0.5731, 0.7854], ["O", 0.8217, 0.6526, 0.9601], ["N", 0.9229, 0.4444, 0.8962], ["O", 0.9955, 0.4861, 0.9568], ["Ta", 0.0704, 0.5752, 0.9207], ["Ta", 0.8535, 0.9688, 0.8576], ["Si", 0.1428, 0.3334, 0.6847], ["N", 0.8143, 0.6129, 0.8554], ["O", 0.2148, 0.0946, 0.8002], ["O", 0.2902, 0.7375, 0.9277], ["Ta", 0.9365, 0.4331, 0.8525], ["O", 0.3402, 0.1672, 0.9635], ["Si", 0.8364, 0.8864, 0.6712], ["N", 0.2302, 0.4991, 0.7523], ["O", 0.8729, 0.313, 0.8063], ["N", 0.7008, 0.3702, 0.9554], ["O", 0.5457, 0.9248, 0.9068], ["O", 0.2134, 0.8964, 0.8555], ["N", 0.4673, 0.482, 0.6566], ["O", 0.765, 0.7214, 0.679], ["O", 0.3454, 0.2943, 0.7547], ["Ta", 0.6532, 0.8518, 0.9164], ["O", 0.9673, 0.9422, 0.6499], ["O", 0.4598, 0.9562, 0.9622], ["O", 0.6877, 0.2217, 0.6973], ["Ta", 0.3122, 0.4204, 0.7752], ["O", 0.4873, 0.6633, 0.9129], ["O", 0.8832, 0.9715, 0.7017], ["O", 0.5416, 0.4983, 0.9599], ["O", 0.7106, 0.9054, 0.6559], ["O", 0.485, 0.3339, 0.8221], ["Ta", 0.7981, 0.2927, 0.933], ["O", 0.1788, 0.8353, 0.9604], ["Ta", 0.0019, 0.1246, 0.7248], ["O", 0.1169, 0.2975, 0.6507], ["Ta", 0.3087, 0.1606, 0.7213], ["Si", 0.4194, 0.5916, 0.6738], ["O", 0.9647, 0.8178, 0.7906], ["O", 0.7876, 0.1717, 0.9619], ["O", 0.9603, 0.8684, 0.8467], ["O", 0.3952, 0.061, 0.7447], ["Ta", 0.099, 0.3086, 0.8944], ["Ta", 0.3224, 0.815, 0.8383], ["O", 0.7296, 0.3317, 0.8455], ["O", 0.6786, 0.8518, 0.9568], ["O", 0.2229, 0.7482, 0.7094], ["O", 0.3219, 0.8988, 0.7988], ["Si", 0.6859, 0.5167, 0.9463], ["O", 0.6434, 0.9892, 0.7876], ["N", 0.49, 0.6881, 0.7057], ["O", 0.2383, 0.9935, 0.6984], ["O", 0.7159, 0.7619, 0.8822], ["O", 0.7444, 0.524, 0.7956], ["O", 0.338, 0.992, 0.9152], ["O", 0.3421, 0.7199, 0.8712], ["O", 0.0375, 0.1303, 0.8684], ["Ta", 0.0492, 0.0171, 0.7849], ["O", 0.7588, 0.0521, 0.8407], ["O", 0.6627, 0.1936, 0.9052], ["N", 0.1929, 0.2286, 0.7034], ["O", 0.27, 0.3136, 0.8533], ["O", 0.5216, 0.0111, 0.6528], ["Si", 0.4518, 0.3263, 0.6648], ["O", 0.0012, 0.7503, 0.697], ["Ta", 0.8194, 0.7012, 0.8168], ["Ta", 0.4841, 0.0835, 0.887], ["Si", 0.1674, 0.832, 0.6886], ["O", 0.8171, 0.9971, 0.897], ["O", 0.1115, 0.0416, 0.7437], ["Si", 0.6521, 0.3419, 0.6905], ["O", 0.029, 0.0302, 0.9605], ["O", 0.6803, 0.8049, 0.753], ["O", 0.8847, 0.6145, 0.6477], ["O", 0.8224, 0.1853, 0.6508], ["O", 0.5839, 0.183, 0.787], ["O", 0.5295, 0.4966, 0.8662], ["O", 0.1954, 0.3357, 0.9641], ["Si", 0.3231, 0.8918, 0.9424], ["Ta", 0.6483, 0.3384, 0.8106], ["N", 0.9799, 0.0954, 0.8182], ["Ta", 0.6768, 0.0691, 0.6752], ["Ta", 0.0328, 0.7537, 0.8649], ["N", 0.2536, 0.507, 0.689], ["O", 0.332, 0.1904, 0.6493]]}, "structure_after_r2scan": {"lattice_angstrom": [[9.567, 5.524, 0.0], [-9.567, 5.524, 0.0], [0.0, 0.0, 45.796]], "sites_fractional": [["Ga", 0.9952, 0.502, 0.6075], ["Ga", 0.1656, 0.8323, 0.6157], ["Ga", 0.9959, 0.9956, 0.6121], ["Ga", 0.1624, 0.3294, 0.6129], ["Ga", 0.3381, 0.668, 0.6127], ["Ga", 0.3275, 0.1656, 0.6103], ["Ga", 0.4934, 0.5018, 0.6149], ["Ga", 0.6637, 0.839, 0.615], ["Ga", 0.4969, 0.0009, 0.6123], ["Ga", 0.6588, 0.3329, 0.6121], ["Ga", 0.8376, 0.6632, 0.6129], ["Ga", 0.8327, 0.1692, 0.6112], ["N", 0.1678, 0.6665, 0.5998], ["N", 0.3299, 0.9978, 0.5991], ["N", 0.1594, 0.1626, 0.5978], ["N", 0.3279, 0.4967, 0.5983], ["N", 0.5017, 0.8382, 0.5981], ["N", 0.4971, 0.3374, 0.598], ["N", 0.6679, 0.67, 0.602], ["N", 0.8311, 0.0012, 0.5984], ["N", 0.6629, 0.1691, 0.5986], ["N", 0.8256, 0.493, 0.5966], ["N", 0.0017, 0.8296, 0.5984], ["N", 0.9982, 0.3361, 0.5981], ["Ga", 0.1685, 0.6683, 0.5562], ["Ga", 0.3327, 0.9992, 0.5564], ["Ga", 0.1653, 0.166, 0.5558], ["Ga", 0.3327, 0.4991, 0.5563], ["Ga", 0.5013, 0.8346, 0.556], ["Ga", 0.4999, 0.3347, 0.556], ["Ga", 0.6666, 0.6674, 0.5575], ["Ga", 0.8329, 0.9995, 0.5562], ["Ga", 0.6658, 0.1671, 0.5561], ["Ga", 0.8311, 0.4988, 0.5547], ["Ga", 0.001, 0.833, 0.5563], ["Ga", 0.0002, 0.333, 0.5555], ["N", 0.0, 0.5, 0.542], ["N", 0.1667, 0.8333, 0.542], ["N", 0.0, 0.0, 0.542], ["N", 0.1667, 0.3333, 0.542], ["N", 0.3333, 0.6667, 0.542], ["N", 0.3333, 0.1667, 0.542], ["N", 0.5, 0.5, 0.542], ["N", 0.6667, 0.8333, 0.542], ["N", 0.5, 0.0, 0.542], ["N", 0.6667, 0.3333, 0.542], ["N", 0.8333, 0.6667, 0.542], ["N", 0.8333, 0.1667, 0.542], ["Ga", 0.0, 0.5, 0.4992], ["Ga", 0.1667, 0.8333, 0.4992], ["Ga", 0.0, 0.0, 0.4992], ["Ga", 0.1667, 0.3333, 0.4992], ["Ga", 0.3333, 0.6667, 0.4992], ["Ga", 0.3333, 0.1667, 0.4992], ["Ga", 0.5, 0.5, 0.4992], ["Ga", 0.6667, 0.8333, 0.4992], ["Ga", 0.5, 0.0, 0.4992], ["Ga", 0.6667, 0.3333, 0.4992], ["Ga", 0.8333, 0.6667, 0.4992], ["Ga", 0.8333, 0.1667, 0.4992], ["N", 0.1667, 0.6667, 0.4853], ["N", 0.3333, 1.0, 0.4853], ["N", 0.1667, 0.1667, 0.4853], ["N", 0.3333, 0.5, 0.4853], ["N", 0.5, 0.8333, 0.4853], ["N", 0.5, 0.3333, 0.4853], ["N", 0.6667, 0.6667, 0.4853], ["N", 0.8333, 1.0, 0.4853], ["N", 0.6667, 0.1667, 0.4853], ["N", 0.8333, 0.5, 0.4853], ["N", 0.0, 0.8333, 0.4853], ["N", 1.0, 0.3333, 0.4853], ["Ga", 0.1667, 0.6667, 0.4425], ["Ga", 0.3333, 1.0, 0.4425], ["Ga", 0.1667, 0.1667, 0.4425], ["Ga", 0.3333, 0.5, 0.4425], ["Ga", 0.5, 0.8333, 0.4425], ["Ga", 0.5, 0.3333, 0.4425], ["Ga", 0.6667, 0.6667, 0.4425], ["Ga", 0.8333, 1.0, 0.4425], ["Ga", 0.6667, 0.1667, 0.4425], ["Ga", 0.8333, 0.5, 0.4425], ["Ga", 0.0, 0.8333, 0.4425], ["Ga", 1.0, 0.3333, 0.4425], ["N", 0.0, 0.5, 0.4286], ["N", 0.1667, 0.8333, 0.4286], ["N", 0.0, 0.0, 0.4286], ["N", 0.1667, 0.3333, 0.4286], ["N", 0.3333, 0.6667, 0.4286], ["N", 0.3333, 0.1667, 0.4286], ["N", 0.5, 0.5, 0.4286], ["N", 0.6667, 0.8333, 0.4286], ["N", 0.5, 0.0, 0.4286], ["N", 0.6667, 0.3333, 0.4286], ["N", 0.8333, 0.6667, 0.4286], ["N", 0.8333, 0.1667, 0.4286], ["Ga", 0.0, 0.5, 0.3858], ["Ga", 0.1667, 0.8333, 0.3858], ["Ga", 0.0, 0.0, 0.3858], ["Ga", 0.1667, 0.3333, 0.3858], ["Ga", 0.3333, 0.6667, 0.3858], ["Ga", 0.3333, 0.1667, 0.3858], ["Ga", 0.5, 0.5, 0.3858], ["Ga", 0.6667, 0.8333, 0.3858], ["Ga", 0.5, 0.0, 0.3858], ["Ga", 0.6667, 0.3333, 0.3858], ["Ga", 0.8333, 0.6667, 0.3858], ["Ga", 0.8333, 0.1667, 0.3858], ["N", 0.1667, 0.6667, 0.3718], ["N", 0.3333, 1.0, 0.3718], ["N", 0.1667, 0.1667, 0.3718], ["N", 0.3333, 0.5, 0.3718], ["N", 0.5, 0.8333, 0.3718], ["N", 0.5, 0.3333, 0.3718], ["N", 0.6667, 0.6667, 0.3718], ["N", 0.8333, 1.0, 0.3718], ["N", 0.6667, 0.1667, 0.3718], ["N", 0.8333, 0.5, 0.3718], ["N", 0.0, 0.8333, 0.3718], ["N", 1.0, 0.3333, 0.3718], ["H", 0.3333, 1.0, 0.3496], ["H", 0.1667, 0.1667, 0.3496], ["H", 0.3333, 0.5, 0.3496], ["H", 0.5, 0.8333, 0.3496], ["H", 0.6667, 0.6667, 0.3496], ["H", 0.6667, 0.1667, 0.3496], ["H", 0.8333, 0.5, 0.3496], ["H", 0.0, 0.8333, 0.3496], ["H", 1.0, 0.3333, 0.3496], ["Ga", 0.999, 0.4977, 0.9991], ["Ga", 0.1689, 0.8361, 0.9996], ["Ga", 0.002, 0.0004, 0.0], ["Ga", 0.1694, 0.3343, 0.0032], ["Ga", 0.3382, 0.669, 0.0067], ["Ga", 0.3406, 0.1676, 0.0032], ["Ga", 0.5081, 0.5005, 0.9987], ["Ga", 0.6715, 0.8342, 0.9968], ["Ga", 0.4987, 0.9988, 0.0001], ["Ga", 0.6708, 0.3352, 0.9972], ["Ga", 0.8352, 0.6672, 0.9991], ["Ga", 0.8298, 0.1641, 0.0008], ["N", 0.1671, 0.6646, 0.0133], ["N", 0.3335, 0.9975, 0.0154], ["N", 0.1695, 0.1663, 0.0155], ["N", 0.3408, 0.5028, 0.0141], ["N", 0.5066, 0.8347, 0.014], ["N", 0.5069, 0.3357, 0.0145], ["N", 0.6698, 0.6706, 0.0136], ["N", 0.8346, 0.9998, 0.0133], ["N", 0.663, 0.1667, 0.014], ["N", 0.8375, 0.5008, 0.0139], ["N", 0.0018, 0.8333, 0.0133], ["N", 1.0, 0.3329, 0.0138], ["Ga", 0.1647, 0.6662, 0.0569], ["Ga", 0.3334, 0.9995, 0.0572], ["Ga", 0.1666, 0.1655, 0.0574], ["Ga", 0.3355, 0.4994, 0.0574], ["Ga", 0.5035, 0.8356, 0.057], ["Ga", 0.5022, 0.3343, 0.0566], ["Ga", 0.6673, 0.6678, 0.0559], ["Ga", 0.8332, 0.9995, 0.0561], ["Ga", 0.6656, 0.1677, 0.0563], ["Ga", 0.833, 0.4998, 0.0561], ["Ga", 0.9996, 0.833, 0.0561], ["Ga", 0.9991, 0.3333, 0.0567], ["N", 0.0, 0.5, 0.0707], ["N", 0.1667, 0.8333, 0.0707], ["N", 0.0, 0.0, 0.0707], ["N", 0.1667, 0.3333, 0.0707], ["N", 0.3333, 0.6667, 0.0707], ["N", 0.3333, 0.1667, 0.0707], ["N", 0.5, 0.5, 0.0707], ["N", 0.6667, 0.8333, 0.0707], ["N", 0.5, 0.0, 0.0707], ["N", 0.6667, 0.3333, 0.0707], ["N", 0.8333, 0.6667, 0.0707], ["N", 0.8333, 0.1667, 0.0707], ["Ga", 0.0, 0.5, 0.1134], ["Ga", 0.1667, 0.8333, 0.1134], ["Ga", 0.0, 0.0, 0.1134], ["Ga", 0.1667, 0.3333, 0.1134], ["Ga", 0.3333, 0.6667, 0.1134], ["Ga", 0.3333, 0.1667, 0.1134], ["Ga", 0.5, 0.5, 0.1134], ["Ga", 0.6667, 0.8333, 0.1134], ["Ga", 0.5, 0.0, 0.1134], ["Ga", 0.6667, 0.3333, 0.1134], ["Ga", 0.8333, 0.6667, 0.1134], ["Ga", 0.8333, 0.1667, 0.1134], ["N", 0.1667, 0.6667, 0.1274], ["N", 0.3333, 1.0, 0.1274], ["N", 0.1667, 0.1667, 0.1274], ["N", 0.3333, 0.5, 0.1274], ["N", 0.5, 0.8333, 0.1274], ["N", 0.5, 0.3333, 0.1274], ["N", 0.6667, 0.6667, 0.1274], ["N", 0.8333, 1.0, 0.1274], ["N", 0.6667, 0.1667, 0.1274], ["N", 0.8333, 0.5, 0.1274], ["N", 0.0, 0.8333, 0.1274], ["N", 1.0, 0.3333, 0.1274], ["Ga", 0.1667, 0.6667, 0.1701], ["Ga", 0.3333, 1.0, 0.1701], ["Ga", 0.1667, 0.1667, 0.1701], ["Ga", 0.3333, 0.5, 0.1701], ["Ga", 0.5, 0.8333, 0.1701], ["Ga", 0.5, 0.3333, 0.1701], ["Ga", 0.6667, 0.6667, 0.1701], ["Ga", 0.8333, 1.0, 0.1701], ["Ga", 0.6667, 0.1667, 0.1701], ["Ga", 0.8333, 0.5, 0.1701], ["Ga", 0.0, 0.8333, 0.1701], ["Ga", 1.0, 0.3333, 0.1701], ["N", 0.0, 0.5, 0.1841], ["N", 0.1667, 0.8333, 0.1841], ["N", 0.0, 0.0, 0.1841], ["N", 0.1667, 0.3333, 0.1841], ["N", 0.3333, 0.6667, 0.1841], ["N", 0.3333, 0.1667, 0.1841], ["N", 0.5, 0.5, 0.1841], ["N", 0.6667, 0.8333, 0.1841], ["N", 0.5, 0.0, 0.1841], ["N", 0.6667, 0.3333, 0.1841], ["N", 0.8333, 0.6667, 0.1841], ["N", 0.8333, 0.1667, 0.1841], ["Ga", 0.0, 0.5, 0.2268], ["Ga", 0.1667, 0.8333, 0.2268], ["Ga", 0.0, 0.0, 0.2268], ["Ga", 0.1667, 0.3333, 0.2268], ["Ga", 0.3333, 0.6667, 0.2268], ["Ga", 0.3333, 0.1667, 0.2268], ["Ga", 0.5, 0.5, 0.2268], ["Ga", 0.6667, 0.8333, 0.2268], ["Ga", 0.5, 0.0, 0.2268], ["Ga", 0.6667, 0.3333, 0.2268], ["Ga", 0.8333, 0.6667, 0.2268], ["Ga", 0.8333, 0.1667, 0.2268], ["N", 0.1667, 0.6667, 0.2408], ["N", 0.3333, 1.0, 0.2408], ["N", 0.1667, 0.1667, 0.2408], ["N", 0.3333, 0.5, 0.2408], ["N", 0.5, 0.8333, 0.2408], ["N", 0.5, 0.3333, 0.2408], ["N", 0.6667, 0.6667, 0.2408], ["N", 0.8333, 1.0, 0.2408], ["N", 0.6667, 0.1667, 0.2408], ["N", 0.8333, 0.5, 0.2408], ["N", 0.0, 0.8333, 0.2408], ["N", 1.0, 0.3333, 0.2408], ["H", 0.3333, 1.0, 0.2631], ["H", 0.1667, 0.1667, 0.2631], ["H", 0.3333, 0.5, 0.2631], ["H", 0.5, 0.8333, 0.2631], ["H", 0.6667, 0.6667, 0.2631], ["H", 0.6667, 0.1667, 0.2631], ["H", 0.8333, 0.5, 0.2631], ["H", 0.0, 0.8333, 0.2631], ["H", 1.0, 0.3333, 0.2631], ["O", 0.059, 0.7195, 0.904], ["O", 0.6902, 0.5382, 0.911], ["O", 0.1746, 0.3229, 0.8046], ["Ta", 0.4667, 0.98, 0.769], ["Si", 0.352, 0.6587, 0.9022], ["Ta", 0.1942, 0.1822, 0.9474], ["N", 0.9328, 0.1105, 0.7646], ["N", 0.4821, 0.2912, 0.6999], ["Ta", 0.5734, 0.7548, 0.7887], ["O", 0.6133, 0.3378, 0.6537], ["N", 0.0435, 0.3278, 0.8531], ["N", 0.4468, 0.2132, 0.8765], ["Si", 0.4303, 0.3261, 0.8549], ["Si", 0.1135, 0.2306, 0.8359], ["N", 0.0387, 0.5905, 0.841], ["N", 0.7183, 0.7759, 0.8155], ["O", 0.773, 0.4912, 0.6981], ["Ta", 0.2922, 0.6278, 0.7229], ["O", 0.4968, 0.0026, 0.8511], ["N", 0.2021, 0.5024, 0.9051], ["O", 0.4335, 0.7446, 0.8147], ["O", 0.2221, 0.2401, 0.9088], ["O", 0.1905, 0.8122, 0.654], ["N", 0.4472, 0.8029, 0.7501], ["Ta", 0.8308, 0.1151, 0.8001], ["O", 0.9855, 0.2554, 0.7031], ["O", 0.9663, 0.2428, 0.9219], ["Si", 0.5786, 0.8123, 0.7274], ["Si", 0.6801, 0.5931, 0.8786], ["Si", 0.8571, 0.6373, 0.68], ["O", 0.4221, 0.6894, 0.6478], ["O", 0.6516, 0.964, 0.7113], ["O", 0.479, 0.5566, 0.7849], ["O", 0.8201, 0.6513, 0.9598], ["N", 0.9238, 0.4323, 0.8976], ["O", 0.9994, 0.4818, 0.9574], ["Ta", 0.0746, 0.5676, 0.9207], ["Ta", 0.8612, 0.9557, 0.8579], ["Si", 0.1365, 0.3225, 0.6847], ["N", 0.8077, 0.6036, 0.856], ["O", 0.2193, 0.0838, 0.8008], ["O", 0.2946, 0.7311, 0.9276], ["Ta", 0.9214, 0.4043, 0.8534], ["O", 0.3389, 0.1654, 0.963], ["Si", 0.8332, 0.8792, 0.671], ["N", 0.2197, 0.4844, 0.7513], ["O", 0.8543, 0.2929, 0.8076], ["N", 0.7027, 0.3703, 0.9558], ["O", 0.5562, 0.9287, 0.9065], ["O", 0.2099, 0.8666, 0.8518], ["N", 0.461, 0.4746, 0.6562], ["O", 0.7624, 0.7123, 0.6767], ["O", 0.3411, 0.2824, 0.7547], ["Ta", 0.6586, 0.8503, 0.9161], ["O", 0.9656, 0.9401, 0.65], ["O", 0.459, 0.9517, 0.9622], ["O", 0.6853, 0.2166, 0.6975], ["Ta", 0.3025, 0.4062, 0.7744], ["O", 0.491, 0.6623, 0.9124], ["O", 0.8777, 0.9562, 0.7024], ["O", 0.5402, 0.4948, 0.96], ["O", 0.7082, 0.8999, 0.6559], ["O", 0.495, 0.3173, 0.8224], ["Ta", 0.8041, 0.2943, 0.9343], ["O", 0.1791, 0.8267, 0.9601], ["Ta", 0.9972, 0.1123, 0.7252], ["O", 0.1133, 0.2882, 0.6505], ["Ta", 0.3041, 0.1513, 0.7211], ["Si", 0.4114, 0.5828, 0.6734], ["O", 0.9749, 0.8066, 0.7906], ["O", 0.7889, 0.1689, 0.9625], ["O", 0.964, 0.8537, 0.8465], ["O", 0.3929, 0.0531, 0.7434], ["Ta", 0.0969, 0.3002, 0.8939], ["Ta", 0.355, 0.8354, 0.8378], ["O", 0.7177, 0.3113, 0.8476], ["O", 0.6795, 0.8477, 0.9569], ["O", 0.2181, 0.7398, 0.7088], ["O", 0.339, 0.9055, 0.7982], ["Si", 0.6843, 0.5146, 0.9461], ["O", 0.6452, 0.975, 0.7866], ["N", 0.483, 0.6759, 0.7051], ["O", 0.2357, 0.9865, 0.6976], ["O", 0.7121, 0.7573, 0.8807], ["O", 0.7523, 0.5086, 0.7957], ["O", 0.3378, 0.9837, 0.9148], ["O", 0.3505, 0.7254, 0.8709], ["O", 0.0439, 0.119, 0.8685], ["Ta", 0.0538, 0.0051, 0.7858], ["O", 0.7578, 0.0291, 0.8405], ["O", 0.6692, 0.1969, 0.9066], ["N", 0.1885, 0.2202, 0.7035], ["O", 0.273, 0.2988, 0.8507], ["O", 0.521, 0.0085, 0.6528], ["Si", 0.4493, 0.321, 0.6648], ["O", 0.998, 0.7455, 0.6964], ["Ta", 0.8249, 0.6877, 0.8159], ["Ta", 0.492, 0.0863, 0.8886], ["Si", 0.1644, 0.8244, 0.6882], ["O", 0.8284, 0.99, 0.8977], ["O", 0.1088, 0.0333, 0.7439], ["Si", 0.6488, 0.3361, 0.6905], ["O", 0.0294, 0.0284, 0.9603], ["O", 0.6746, 0.7893, 0.7513], ["O", 0.8876, 0.6075, 0.647], ["O", 0.8197, 0.18, 0.6508], ["O", 0.5927, 0.1761, 0.7833], ["O", 0.5257, 0.4891, 0.8652], ["O", 0.1995, 0.3358, 0.9642], ["Si", 0.3234, 0.8843, 0.9419], ["Ta", 0.6584, 0.3227, 0.8098], ["N", 0.9786, 0.0786, 0.8184], ["Ta", 0.6753, 0.0646, 0.6753], ["Ta", 0.0262, 0.7281, 0.8639], ["N", 0.2454, 0.4974, 0.6885], ["O", 0.3314, 0.184, 0.6494]]}, "definitions": "The barrier for holes is the channel's valence edge less the insulator's, and that for electrons is the insulator's conduction edge less the channel's. By our own rule, the glass's valence edge passes over one filled level for every 20 anions, which in oxides usually puts it 0.2 to 0.7 eV under the highest, and with nitrogen can put it further. Its conduction edge passes over up to as many empty levels that are spread over fewer than ten atoms.", "notes_on_the_results": {"known_limit": "Against 12 measured cases on GaN and SiC, ten of this method's conduction edges were within about 0.8 eV, as often high as low. MgO's was about 3 eV too low, and that of an oxide of Al and Ti 1.5 eV too high. So a change in the barrier for electrons between insulators was no better than predicting none. "}, "run_times": ["r²SCAN and HSE06 on the channel's crystal (4 atoms): 11 s on 16 vCPUs (Intel Xeon).", "melt, quench and vibrations of the glass with PET-MAD, 6 runs (108 atoms): 2,332 to 2,418 s each on 4 vCPUs (AMD EPYC).", "r²SCAN relaxation of the glass in the DFT code, 6 runs (108 atoms): 131 to 541 s each on 16 vCPUs (AMD EPYC).", "levels of the glass in the DFT code, once with HSE06 and twice with dielectric-dependent PBE0, 6 runs (108 atoms): 228 to 538 s each on 16 vCPUs (AMD EPYC, Intel Xeon).", "melt and quench of the insulator on the channel with PET-MAD, 10 runs (284 atoms): 704 to 1,969 s each on 16 vCPUs (AMD EPYC, Intel Xeon).", "r²SCAN relaxation of the stack in the DFT code, 10 runs (374 atoms): 364 to 1,286 s each on 16 vCPUs (AMD EPYC, Intel Xeon)."]}